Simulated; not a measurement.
{"material": "amorphous SiO₂/largely crystalline HfO₂ with an oxide layer of 75% In and 25% Sr", "family": "dipole layers between amorphous silica and largely crystalline hafnia", "design": {"dopant": "In", "codopant": "Sr", "share": 25}, "added_cations_1e14_per_cm2": {"In": 5.44, "Sr": 1.81}, "method": "Learned potentials made this structure. NEP89 quenched the two films, and PET-MAD relaxed them, and then, with every mass set to 25 u, melted the middle of the stack at 5000 K, held it at 3200 K for 4.5 ps, cooled it to 1400 K in 9 ps and then to 100 K, and relaxed it. r²SCAN at 500 eV (PAW, Γ point, dipole correction) then relaxed it for up to 12 steps, towards 0.12 eV/Å. Atoms tagged 0 stayed where the potentials put them, and those tagged 2 moved as one body. The undoped stacks' and crystalline oxides' values were calculated beforehand in the DFT code, with the same PAW files. A threshold shift is the vacuum step of a blank, which is the same stack with a layer of HfO₂, less this stack's.", "check_against_measurements": "This method missed its check: for six elements, differences between mean shifts were 0.32 V off, where 0.25 was allowed and predicting no change gives 0.44. That supports a large change's direction, and not its size. The other quantities are unchecked. No measured shift was compared for In. Measured with Sr alone, in other stacks: the most negative of five caps of unknown dose (Kirsch et al., Applied Physics Letters, 2008), whose shifts were 0.25 to 0.6 V in size (Sivasubramani et al., VLSI Symposium 2007).", "limits": "There is no silicon channel, gate metal or fixed charge, and the layer was put at the interface by hand. The potentials have no explicit long-range electrostatics. PET-MAD's energies favour large dipoles more than r²SCAN's do, so it probably exaggerates differences between layers. The slab's free faces can set its gap. The melt's height is fixed by an assumed volume for each oxide, which the added thickness mostly repeats.", "note": "This is one small glass. Its step scatters from glass to glass by 0.6 to 1.2 V, depending on the layer, so only the mean of many is a prediction. A state's shares are as the DFT code divides it among the atoms, and another division would give other shares.", "zero_of_the_shifts": "The blank only adds HfO₂ to HfO₂, which should shift nothing, yet its vacuum step lies 0.26 ± 0.05 V from that of the stack with no layer, for an unknown cause. So the zero of these shifts is unsure by about that much, and those from the blank were mostly more negative than the measured ones.", "threshold_shift_of_all_cells_V": {"mean": -0.549, "standard_error": 0.076, "cells": 127, "mean_from_the_stack_with_no_layer": -0.278}, "r2SCAN": {"vacuum_step_hafnia_less_silica_eV": -1.22, "slab_gap_eV": 3.189, "highest_filled_state_shares": {"O": 0.95, "Si": 0.0, "Hf": 0.05, "In": 0.0, "Sr": 0.0}, "lowest_empty_state_shares": {"O": 0.56, "Si": 0.04, "Hf": 0.06, "In": 0.34, "Sr": 0.0}, "threshold_shift_V": -0.455, "largest_force_left_eV_per_angstrom": 0.427, "dopants": {"In": {"effective_coordination_number": 4.79, "oxygen_bond_angstrom": 2.133, "share_of_its_oxygens_on_Si": 0.38, "share_of_its_oxygens_on_Hf": 0.71}, "Sr": {"effective_coordination_number": 6.83, "oxygen_bond_angstrom": 2.581, "share_of_its_oxygens_on_Si": 0.57, "share_of_its_oxygens_on_Hf": 0.64}}, "Si_O_Si_bridges": 41, "oxygens_on_one_Si": 14, "O_O_bonds": 0}, "structure_from_the_learned_potentials": {"cell_angstrom": [10.5, 10.5, 29.0], "elements": "O O O Si O O O Si Si Si O O O O Si O O O O O O O O O O Si Si O O O Si Si O Si O O Si O O O Si Si Si O Si O O Si O O O O O O O O Si O Si O O Si Si O Si O Si Si O Si O O O Hf O O Hf O O Hf O O O Hf O O Hf Hf Hf O O Hf Hf O O O Hf Hf O O O O O O O Hf O Hf Hf Hf O O O O O O O Hf O O Hf O O Hf O Hf O O O Hf Hf O Hf O O O O O O O O Hf Hf O O O O In In In In O O O In O In O Sr O Sr O O", "tags": "1001110110101101100000101001101011100010000010100111001000101100001101112212211111121222211122112122221221111212122211112211211111112121122221211111111111111111111", "positions_angstrom": [[2.536, 8.743, 11.977], [8.244, 7.063, 5.181], [1.873, 1.411, 7.0], [1.428, 4.11, 14.609], [2.672, 6.244, 10.072], [6.191, 9.267, 15.217], [1.326, 9.439, 7.269], [7.086, 6.41, 10.798], [9.808, 2.699, 9.615], [7.905, 9.722, 8.476], [6.204, 9.054, 12.459], [9.821, 8.393, 6.459], [8.654, 5.932, 14.928], [1.298, 3.558, 13.096], [4.308, 3.884, 6.39], [2.709, 0.892, 11.77], [6.066, 2.813, 9.639], [9.495, 9.501, 8.806], [7.973, 9.884, 5.266], [5.726, 4.216, 5.666], [7.394, 2.097, 5.533], [3.8, 10.243, 7.494], [8.916, 8.755, 14.614], [7.485, 3.846, 7.583], [7.249, 5.604, 9.41], [7.238, 3.66, 5.97], [0.405, 1.994, 6.75], [4.064, 4.094, 10.601], [0.556, 2.502, 10.537], [1.698, 5.361, 7.736], [7.534, 5.89, 13.746], [2.68, 9.256, 8.117], [5.421, 6.43, 10.924], [2.979, 9.982, 11.049], [0.293, 7.696, 12.805], [7.784, 0.582, 7.596], [1.443, 4.853, 6.206], [3.001, 4.612, 5.695], [1.285, 5.762, 14.68], [8.394, 4.509, 5.191], [8.338, 4.94, 8.441], [3.43, 1.327, 7.39], [1.965, 6.646, 8.675], [0.536, 7.417, 8.732], [6.03, 9.957, 11.112], [4.382, 4.26, 7.993], [9.424, 4.27, 9.423], [0.031, 8.687, 7.862], [7.431, 8.528, 7.438], [2.215, 9.732, 9.611], [4.531, 9.783, 10.596], [8.474, 1.949, 10.235], [0.649, 3.451, 6.113], [0.347, 5.81, 5.402], [7.0, 9.836, 9.796], [4.195, 2.248, 6.302], [9.213, 5.822, 5.718], [9.158, 5.789, 7.344], [7.008, 2.25, 10.815], [9.852, 1.128, 5.869], [7.795, 5.801, 12.164], [3.922, 5.707, 10.997], [8.248, 0.815, 6.042], [3.086, 7.684, 8.057], [8.273, 8.459, 6.023], [10.147, 2.132, 8.145], [5.716, 8.431, 13.917], [4.568, 3.27, 9.268], [3.798, 1.894, 8.862], [7.179, 2.972, 13.644], [6.387, 6.957, 14.011], [8.013, 7.71, 10.564], [9.146, 1.002, 21.543], [5.222, 9.839, 22.244], [4.662, 8.098, 18.164], [3.948, 2.696, 23.441], [5.421, 6.159, 21.931], [2.866, 9.808, 19.761], [9.524, 7.812, 21.146], [1.799, 4.25, 19.663], [1.924, 8.154, 17.882], [7.113, 6.96, 20.845], [1.449, 8.467, 14.954], [2.841, 7.722, 23.188], [1.934, 0.684, 17.647], [1.054, 4.372, 21.748], [5.315, 2.626, 21.901], [7.775, 0.959, 23.079], [0.384, 6.368, 21.731], [3.378, 5.799, 12.505], [7.889, 1.968, 19.102], [3.136, 1.214, 19.375], [2.601, 4.375, 23.051], [3.402, 9.677, 23.636], [8.988, 3.835, 21.206], [5.82, 9.364, 20.276], [10.483, 2.57, 22.008], [7.952, 9.351, 16.361], [6.021, 8.108, 22.733], [6.87, 5.947, 23.428], [3.808, 4.279, 21.406], [6.336, 4.345, 21.524], [4.118, 8.156, 14.087], [8.735, 9.48, 23.042], [1.147, 8.317, 22.278], [7.203, 5.133, 16.585], [7.316, 0.921, 16.399], [0.056, 9.606, 13.99], [8.589, 3.773, 19.153], [7.996, 7.581, 22.603], [0.006, 4.264, 18.927], [9.144, 2.629, 23.561], [5.917, 2.177, 14.222], [1.47, 2.705, 23.613], [1.572, 6.13, 23.492], [1.125, 0.713, 22.073], [5.087, 2.306, 19.836], [6.421, 7.632, 19.005], [8.589, 3.806, 16.999], [0.477, 3.276, 15.701], [10.233, 9.809, 21.48], [3.875, 7.749, 21.53], [7.106, 7.094, 17.084], [0.525, 9.564, 17.834], [6.159, 0.016, 23.819], [5.512, 1.802, 16.208], [0.963, 0.866, 14.285], [10.146, 10.257, 12.097], [7.384, 9.438, 18.327], [3.173, 7.85, 19.469], [6.48, 0.546, 19.27], [1.792, 6.307, 20.134], [7.908, 4.273, 22.926], [3.139, 3.525, 18.411], [6.438, 0.898, 21.514], [4.839, 6.192, 19.742], [7.094, 5.058, 18.694], [6.669, 2.712, 23.409], [9.3, 6.005, 22.939], [3.825, 0.9, 21.565], [4.026, 5.987, 23.45], [2.355, 7.36, 13.349], [2.701, 1.095, 23.212], [1.638, 2.316, 20.256], [4.917, 0.745, 17.949], [5.676, 3.764, 16.847], [9.827, 0.112, 16.376], [0.758, 1.682, 12.334], [2.06, 1.812, 15.92], [9.761, 8.449, 11.195], [10.327, 7.018, 15.519], [9.688, 8.16, 17.094], [6.301, 0.989, 11.55], [2.91, 3.608, 15.092], [5.044, 4.247, 18.951], [10.317, 9.963, 19.544], [9.191, 2.076, 15.952], [6.981, 3.296, 12.055], [3.7, 9.224, 16.326], [3.89, 0.995, 15.419], [3.844, 2.772, 12.975], [8.616, 2.378, 13.977], [6.881, 4.48, 14.326]]}, "structure_after_r2SCAN": {"cell_angstrom": [10.5, 10.5, 29.0], "elements": "O O O Si O O O Si Si Si O O O O Si O O O O O O O O O O Si Si O O O Si Si O Si O O Si O O O Si Si Si O Si O O Si O O O O O O O O Si O Si O O Si Si O Si O Si Si O Si O O O Hf O O Hf O O Hf O O O Hf O O Hf Hf Hf O O Hf Hf O O O Hf Hf O O O O O O O Hf O Hf Hf Hf O O O O O O O Hf O O Hf O O Hf O Hf O O O Hf Hf O Hf O O O O O O O O Hf Hf O O O O In In In In O O O In O In O Sr O Sr O O", "tags": "1001110110101101100000101001101011100010000010100111001000101100001101112212211111121222211122112122221221111212122211112211211111112121122221211111111111111111111", "positions_angstrom": [[2.367, 8.629, 11.977], [8.244, 7.063, 5.181], [1.873, 1.411, 7.0], [1.812, 4.026, 14.591], [2.706, 6.186, 10.044], [6.264, 9.236, 15.227], [1.326, 9.439, 7.269], [7.068, 6.368, 10.828], [9.764, 2.634, 9.621], [7.905, 9.722, 8.476], [6.368, 9.198, 12.504], [9.821, 8.393, 6.459], [8.694, 5.628, 14.805], [1.602, 3.439, 13.105], [4.308, 3.884, 6.39], [2.711, 0.754, 11.819], [6.101, 2.892, 9.544], [9.495, 9.501, 8.806], [7.973, 9.884, 5.266], [5.726, 4.216, 5.666], [7.394, 2.097, 5.533], [3.8, 10.243, 7.494], [8.925, 8.796, 14.311], [7.485, 3.846, 7.583], [7.316, 5.769, 9.353], [7.238, 3.66, 5.97], [0.405, 1.994, 6.75], [4.065, 4.025, 10.617], [0.478, 2.474, 10.595], [1.698, 5.361, 7.736], [7.51, 5.708, 13.704], [2.68, 9.256, 8.117], [5.419, 6.348, 10.922], [2.921, 9.843, 11.079], [0.34, 7.46, 13.145], [7.784, 0.582, 7.596], [1.443, 4.853, 6.206], [3.001, 4.612, 5.695], [1.614, 5.663, 14.678], [8.394, 4.509, 5.191], [8.338, 4.94, 8.441], [3.43, 1.327, 7.39], [1.965, 6.646, 8.675], [0.536, 7.417, 8.732], [5.986, 9.91, 11.069], [4.382, 4.26, 7.993], [9.328, 4.198, 9.47], [0.031, 8.687, 7.862], [7.431, 8.528, 7.438], [2.24, 9.738, 9.607], [4.487, 9.505, 10.728], [8.434, 1.798, 10.157], [0.649, 3.451, 6.113], [0.347, 5.81, 5.402], [6.939, 9.776, 9.76], [4.195, 2.248, 6.302], [9.213, 5.822, 5.718], [9.158, 5.789, 7.344], [6.975, 2.191, 10.686], [9.852, 1.128, 5.869], [7.776, 5.597, 12.124], [3.922, 5.64, 10.989], [8.248, 0.815, 6.042], [3.086, 7.684, 8.057], [8.273, 8.459, 6.023], [10.147, 2.132, 8.145], [5.849, 8.428, 13.868], [4.566, 3.269, 9.254], [3.798, 1.894, 8.862], [7.355, 2.839, 13.52], [6.565, 6.969, 13.932], [7.904, 7.751, 10.871], [9.183, 0.355, 21.379], [5.26, 9.192, 22.08], [4.705, 7.504, 18.001], [3.986, 2.049, 23.278], [5.459, 5.512, 21.767], [2.923, 9.185, 19.53], [9.56, 7.171, 20.974], [1.958, 3.637, 19.559], [1.964, 7.515, 17.744], [7.126, 6.331, 20.67], [1.746, 8.472, 15.065], [2.879, 7.075, 23.024], [2.15, 0.232, 17.498], [1.091, 3.725, 21.584], [5.353, 1.979, 21.737], [7.813, 0.312, 22.915], [0.422, 5.722, 21.567], [3.424, 5.773, 12.501], [8.015, 1.302, 18.938], [3.233, 0.612, 19.278], [2.639, 3.728, 22.887], [3.44, 9.03, 23.472], [9.029, 3.183, 21.045], [5.878, 8.744, 20.101], [10.521, 1.923, 21.844], [8.2, 9.23, 16.189], [6.058, 7.461, 22.569], [6.908, 5.3, 23.265], [3.845, 3.632, 21.242], [6.374, 3.698, 21.36], [4.265, 8.144, 13.965], [8.773, 8.834, 22.878], [1.185, 7.67, 22.114], [7.337, 4.551, 16.468], [7.803, 0.688, 16.11], [0.33, 9.653, 14.328], [8.724, 3.093, 18.984], [8.034, 6.934, 22.439], [0.175, 3.545, 18.876], [9.182, 1.982, 23.397], [6.254, 1.822, 14.062], [1.508, 2.058, 23.449], [1.61, 5.484, 23.328], [1.163, 0.066, 21.909], [5.148, 1.668, 19.668], [6.458, 7.072, 18.843], [8.852, 3.366, 16.873], [0.877, 3.294, 15.767], [10.27, 9.162, 21.316], [3.913, 7.102, 21.366], [7.106, 6.367, 17.046], [0.77, 9.075, 17.677], [6.197, -0.631, 23.655], [5.835, 1.213, 15.967], [0.985, 1.028, 14.432], [10.281, 10.219, 12.415], [7.43, 8.905, 18.073], [3.22, 7.205, 19.282], [6.577, -0.06, 19.152], [1.852, 5.666, 19.99], [7.945, 3.626, 22.762], [3.212, 2.836, 18.166], [6.476, 0.251, 21.351], [4.869, 5.535, 19.529], [7.204, 4.295, 18.601], [6.707, 2.065, 23.245], [9.338, 5.358, 22.775], [3.863, 0.253, 21.401], [4.064, 5.34, 23.286], [2.473, 7.294, 13.388], [2.738, 0.449, 23.048], [1.8, 1.694, 20.154], [5.188, 0.183, 17.694], [5.859, 3.101, 16.7], [10.128, -0.195, 16.241], [0.794, 1.65, 12.366], [2.527, 1.911, 16.198], [9.264, 8.448, 12.122], [10.396, 6.726, 15.168], [9.806, 7.884, 16.751], [6.056, 1.01, 11.337], [3.304, 3.573, 15.047], [5.183, 3.599, 18.757], [10.452, 9.34, 19.372], [9.701, 1.921, 15.636], [7.06, 3.174, 11.965], [3.866, 8.968, 16.318], [4.024, 0.818, 15.251], [4.057, 2.449, 12.972], [8.874, 2.489, 13.808], [6.806, 4.292, 14.245]]}, "run_times": ["melt and quench of 2 cells with the learned potential PET-MAD, 64 runs (163 atoms): 2,027 to 4,912 s each on 4 vCPUs (AMD EPYC, Intel Xeon).", "r²SCAN relaxation, 127 runs (163 atoms): 136 to 1,043 s each on 16 vCPUs (AMD EPYC, Intel Xeon).", "HSE06 single point, 4 runs (163 atoms): 420 to 833 s each on 16 vCPUs (AMD EPYC, Intel Xeon)."]}